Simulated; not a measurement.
{"formula": "LiPdRhO4", "space_group": "Imma", "property": "refractive index and optical absorption", "method": {"name": "r²SCAN by independent particles, moved to HSE06's gap, without excitons, local fields, phonons or spin–orbit coupling", "program": "dft"}, "notes": ["The onsets share the error of HSE06's gap. In our tests on 13 compounds of Ru, Rh or Os without moments, to which it gave under 2.3 eV, HSE06's gap was always wider than the measured one, by 0.35 eV on average.", "Coordinates of k are in the reciprocal axes of the conventional cell."], "caution": "Some of these results are doubtful; see the notes after them.", "values": {"refractive_index_at_long_wavelengths": 2.73, "electronic_permittivity": 7.44, "refractive_index_at_589_nm": 3.57, "refractive_index_at_589_nm_by_polarisation": {"along a": 3.53, "along b": 3.52, "along c": 3.69}, "birefringence_at_long_wavelengths": 0.193, "birefringence_at_589_nm": 0.171, "abbe_number": null, "onset_of_direct_absorption_at_1_per_μm_eV": 1.79, "onset_above_band_gap_eV": 0.2, "onset_of_direct_absorption_at_10_per_μm_eV": 2.15, "direct_absorption_at_589_nm_per_μm": 6.0, "efficiency_of_an_ideal_solar_cell_0.5_μm_thick_by_direct_absorption_percent": 23.8}, "structure": {"cell": {"a": 6.021, "b": 6.042, "c": 8.512}, "sites": [["Li", "4e", 0, 0.25, 0.6185], ["Pd", "4c", 0.25, 0.25, 0.25], ["Rh", "4a", 0, 0, 0], ["O", "8h", 0, 0.0258, 0.2388], ["O", "8i", 0.2258, 0.25, 0.0143]], "relaxed_in": "r²SCAN", "starting_structure": "a calculated one from the Alexandria database"}, "ground_state": {"method": "r²SCAN", "program": "dft", "energy_above_hull_meV_per_atom": 14, "magnetic_order": "none"}, "notes_on_the_results": {"notes": ["The shift to HSE06's gap, of 1.12 eV, is probably set by d or f levels. It would then be false for the other transitions, and this spectrum far from the real one.", "Every transition is moved up by 1.12 eV, which makes the least direct gap 1.59 eV, as in HSE06. That is also its band gap.", "The transition across r²SCAN's least direct gap, at the zone-boundary point k = (0, 0, 1), is forbidden or nearly so: its Kane energy 2|p|²/m is under 0.01 eV. No transition at that point up to 3.0 eV higher has a mean Kane energy of 1 eV.", "Some polarisation reaches 1 per μm at 1.76 eV, and at 2.06 eV all of them do, a spread of 0.30 eV. By axis, it is first reached at 2.06 eV along a, 2.05 eV along b and 1.76 eV along c.", "Up to 9 eV, the mean ε₂, smoothed by 0.1 eV, has peaks of 8.4 at 2.8 eV, 4.7 at 4.4 eV and 9.7 at 6.0 eV.", "Light of 589 nm lies above the direct gap, so the index there is the real part of a complex one, which we haven't tested and which can change fast with the wavelength. The mean index doesn't rise from 656 nm to 486, where it is 3.24 and 3.12, so it has no Abbe number.", "Sunlight (AM1.5G) offers 25.9 mA/cm² above the band gap of 1.59 eV, of which a film 500 nm thick on a mirror, with no reflection at its front, absorbs 20.2. With only the radiative loss of a perfect absorber with that gap, a film's efficiency would be 23.8%. That is as uncertain as the absorption near the edge.", "The shift exceeds the gap that it corrects, so the strength of the absorption near the edge is uncertain.", "The remaining notes are on the crystal's structure and ground state.", "In r²SCAN, a gap as narrow as this crystal's is often half the real one, or less."], "on_the_method": {"known_error": "In our test on pyrite, in which so large a shift was set by d levels, this method put the edge of absorption over 1 eV too high."}}, "run_times": {"this_property": ["HSE06 single point with band energies (14 atoms, 5×5×5 k-mesh, bands at 6 k-points): 40 s on 16 vCPUs (Intel Xeon).", "r²SCAN single point with independent-particle optics (14 atoms, 192 k-points, 96-point k-mesh for the optics, 119 bands, k·p interpolation between the k-points): 78 s on 4 vCPUs (Intel Xeon).", "r²SCAN single point with independent-particle optics (14 atoms, 192 k-points, 1 k-point for the optics, 37 empty bands): 23 s on 4 vCPUs (Intel Xeon).", "Together these used 17 vCPU-minutes."]}}